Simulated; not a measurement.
{"conductor": "CoSi2 (fluorite)", "boundary": "Σ5 (310)[001] symmetric tilt boundary", "disorientation_deg": 36.9, "guest": "Ru in place of Si", "series": ["The resistance that guests add to the Σ5 (310)[001] symmetric tilt boundary of CoSi2 (fluorite)", "The resistance that Ru adds to conductors' grain boundaries"], "method": "Landauer transmission at zero bias between two semi-infinite perfect crystals, from plane-wave PAW DFT in our DFT code, in r²SCAN, PBEsol and LAK (the meta-GGA of Lebeda, Aschebrock and Kümmel), all on one structure. The junction's potential comes from a slab of 357 atoms, with about 15 Å or more of each crystal, k-points that span 38 Å or more, a Gaussian smearing of 0.1 eV and no search for lower electronic states. Each crystal's potential comes from a bulk run of its own. The plane waves fade out smoothly around 510 eV in r²SCAN, 390 eV in PBEsol and 570 eV in LAK. The conductance per area, G, is averaged over the electrons' energies at 300 K, with the atoms at rest, and is summed over 310 inequivalent k-points in r²SCAN, which the program refined. With G₁ and G₂ the perfect crystals' ballistic conductances, the specific resistance is 1/G − (1/G₁ + 1/G₂)/2, a formula that takes the arriving electrons' directions to be randomised. 1 fΩ m² is 10⁻¹⁵ Ω m². Those sizes and methods are of the cell with 1.12 guests per nm². The clean boundary has the same cutoffs, in its own repeat.", "structure_found_by": "The clean boundary is flat, ordered and at 0 K. 6,984 trials on interatomic potentials, ranked by the learned potential PET-MAD, proposed its forms, at the crystal's own composition. r²SCAN relaxed the best in a periodic bicrystal, whose boundaries are about 12 Å apart, and this is the lowest that ended soundly, or the simplest that ties with it. It was then set between two perfect crystals at r²SCAN's lattice, which were held at the offset of that bicrystal's grains, and r²SCAN relaxed the 19 Å between them again, in a slab with about 7 Å or more of each. At 1.12 guests per nm², a learned potential proposed the guest's sites, r²SCAN relaxed 7 of them, and the lowest sound one was taken. Every cell was relaxed as a bicrystal with guests at one of its two boundaries, whose grains could part and slide, and then between perfect crystals as the clean one was. The guests are an ordered array, and not a random one. The dilute guest had no moment over 0.1 μB, so no cell has spin.", "tests": "On 15 ordered grain boundaries in 11 conductors, 25 Å of each crystal in the slab changed the resistance by at most 0.5%. Relaxing a region about 10 Å thicker around each of those boundaries changed its resistance by at most 2%. As a second code, SIESTA with TBtrans repeated 200 of our smaller ordered boundaries in PBEsol, on the same structures and by the same formula. Of those, 95 had a guest, and 183 were drawn at random. It gave no result on 2 more. Our DFT code's whole resistance differed from SIESTA's by a median 1.3%, and by at most 20%. In seven null tests, in which the guest was the host's own atom in a shaken supercell, the resistance came within 1.5% of the clean boundary's, and our margin for a real change is twice that. Without the refined run, what the guests add in the main method moved by a median 0.2% of the clean boundary's resistance, and by at most 3%, in 51 cells of 19 cases. A null test at copper's coherent twin was then 3.6% off, so without that run the margin is 7% at a boundary that reflects under a tenth.", "lab_check": "We found no usable measurement of what a known amount of an impurity adds to a boundary's resistance. On elemental metals' clean boundaries this method missed its lab check, as in earlier studies, since real polycrystals resisted up to several times as much.", "doubts": ["Some of these results are doubtful; see the notes after them."], "the_dilute_site": {"about": "In r²SCAN, PBEsol and RPBE, on r²SCAN's structures, scaled to each method's lattice, at a fixed length and at 0 K. A negative energy favours the boundary over the guest's lowest such site in the bulk. In 20 tests, twice the area moved such an energy by about 0.04 eV on average (3 to 6% of the mean size), and by 0.2 eV at most. The lab check above isn't of these energies.", "sort": "in place of Si", "distance_from_the_boundary's_plane_A": 0.94, "segregation_energy_eV": {"r²SCAN": -1.29, "PBEsol": -1.19, "RPBE": -1.2}}, "by_coverage": [{"guests_per_nm2": 1.12, "guests'_spacing_along_their_rows_and_between_those_A": [8.4, 10.6], "doubts": ["Some of these results are doubtful; see the notes after them."], "results": {"r²SCAN": {"specific_resistance_fOhm_m2": 2.75, "conductance_per_fOhm_m2": 0.2498, "perfect_crystal's_ballistic_conductance_per_fOhm_m2": 0.795, "percent_of_channels_reflected": 68.6, "program's_estimate_of_the_k_sum's_error_in_the_conductance_percent": 0.7}, "PBEsol": {"specific_resistance_fOhm_m2": 2.62, "conductance_per_fOhm_m2": 0.2593, "perfect_crystal's_ballistic_conductance_per_fOhm_m2": 0.809, "percent_of_channels_reflected": 67.9, "program's_estimate_of_the_k_sum's_error_in_the_conductance_percent": 0.6}, "LAK": {"specific_resistance_fOhm_m2": 2.86, "conductance_per_fOhm_m2": 0.2419, "perfect_crystal's_ballistic_conductance_per_fOhm_m2": 0.787, "percent_of_channels_reflected": 69.2, "program's_estimate_of_the_k_sum's_error_in_the_conductance_percent": 0.8}}, "clean_boundary's_specific_resistance_fOhm_m2": {"r²SCAN": 2.35, "PBEsol": 2.23, "LAK": 2.47}, "added_resistance_fOhm_m2": {"r²SCAN": 0.39, "PBEsol": 0.39, "LAK": 0.39}, "added_as_percent_of_the_clean": {"r²SCAN": 17, "PBEsol": 18, "LAK": 16}, "agreement": "All 3 methods with a value have it raise the resistance, by 16% to 18%.", "in_r²SCAN": {"guest's_neighbours_within_1.25_times_its_shortest_bonds_A": {"Si": [2.32, 2.36, 2.36, 2.39, 2.57, 2.77, 2.85], "Co": [2.65, 2.71, 2.77, 2.91]}, "widening_over_the_clean_boundary_A": -0.05, "grains'_slide_from_the_start_A": 0.06, "largest_change_in_a_distance_under_3.5_A_from_the_start_A": 0.04, "guest's_Bader_charge_e": -0.84}, "notes_on_the_results": {"doubts": ["In r²SCAN and PBEsol and LAK this cell or the clean one lacks the second, refined self-consistent run, so their difference is less sure."]}}], "the_boundary": {"about": "In r²SCAN, for the clean boundary in the periodic bicrystal. A bond joins unlike atoms within 2.88 Å. An atom is disturbed if its neighbours lie, as a root mean square, over a tenth of the shortest bond from their places in either grain.", "lattice_constants_A": [5.316, 5.316, 5.316], "energy_J_m2": 1.29, "excess_volume_A3_per_A2": 0.22, "repeat's_area_A2": 89.4, "the_boundary's_plane_is": "no mirror or glide plane", "disturbed_atoms_per_nm2": 56.0, "net_bonds_missing_per_nm2": 7.8, "shortest_distances_A": {"bicrystal": {"Co–Co": 2.49, "Co–Si": 2.18, "Si–Si": 2.38}, "bulk": {"Co–Co": 3.76, "Co–Si": 2.3, "Si–Si": 2.66}}}, "structure_at_1.12_guests_per_nm2": {"guest's_place_among_the_atoms_between_counted_from_0": 74, "repeat_in_the_plane_A": [[10.6311, 0.0, 0.0], [0.0, 8.4046, 0.0]], "lower_crystal": {"fills_the_heights_below_A": 2.403, "vectors_A": [[-5.3155, 0.0, 0.0], [0.0, -8.4046, 0.0], [2.6578, -2.5214, 0.8405]], "atoms_A": [["Co", 5.306, 0.145, 6.185], ["Si", 6.635, -0.696, 7.866], ["Si", 9.293, -2.376, 11.228]]}, "atoms_between_A": [["Si", 3.991, 6.019, 2.836], ["Si", 9.282, 6.033, 2.818], ["Si", 1.328, 6.031, 2.815], ["Si", 6.626, 6.022, 2.836], ["Co", 5.305, 1.825, 2.825], ["Co", -0.009, 1.831, 2.82], ["Si", 6.633, 3.504, 3.667], ["Si", 1.333, 3.5, 3.67], ["Si", 3.978, 3.503, 3.675], ["Si", 9.282, 3.505, 3.666], ["Co", 7.945, 7.717, 3.661], ["Co", 2.668, 7.714, 3.66], ["Si", 9.265, 1.007, 4.48], ["Si", 3.992, 0.982, 4.519], ["Si", 6.616, 0.984, 4.527], ["Si", 1.34, 1.001, 4.481], ["Co", -0.011, 5.189, 4.49], ["Co", 5.314, 5.173, 4.542], ["Si", 1.324, 6.869, 5.296], ["Si", 6.618, 6.889, 5.348], ["Si", 9.282, 6.871, 5.31], ["Si", 4.006, 6.886, 5.341], ["Co", 2.671, 2.654, 5.377], ["Co", 7.94, 2.668, 5.362], ["Si", 1.343, 4.359, 6.14], ["Co", -0.02, 0.169, 6.121], ["Si", 9.272, 4.366, 6.157], ["Co", 5.299, 0.172, 6.255], ["Si", 4.019, 4.306, 6.232], ["Si", 6.615, 4.324, 6.246], ["Co", 2.687, 6.022, 6.977], ["Si", 9.307, 1.87, 7.027], ["Si", 1.29, 1.847, 7.029], ["Co", 7.949, 6.048, 7.012], ["Si", 6.688, 1.818, 7.098], ["Si", 3.909, 1.786, 7.109], ["Si", 1.352, 7.692, 7.684], ["Si", 9.263, 7.749, 7.75], ["Co", 0.001, 3.597, 7.836], ["Si", 6.646, 7.726, 7.905], ["Si", 3.962, 7.717, 7.936], ["Co", 5.309, 3.416, 8.042], ["Si", 1.299, 5.31, 8.635], ["Si", 9.379, 5.352, 8.644], ["Si", 3.972, 5.185, 8.667], ["Si", 6.689, 5.186, 8.701], ["Co", 8.08, 0.977, 8.812], ["Co", 2.434, 0.877, 8.836], ["Si", 3.729, 2.658, 9.514], ["Si", 1.253, 2.72, 9.529], ["Co", 0.077, 7.344, 9.528], ["Si", 9.371, 2.733, 9.543], ["Co", 5.312, 6.82, 9.605], ["Si", 6.865, 2.825, 9.664], ["Co", 2.543, 4.444, 10.325], ["Si", 6.615, 0.108, 10.354], ["Co", 8.219, 4.512, 10.358], ["Si", 3.946, 0.161, 10.492], ["Si", 9.283, 0.409, 10.719], ["Si", 1.428, 0.406, 10.887], ["Co", 5.281, 1.94, 10.921], ["Si", 1.345, 6.27, 11.042], ["Si", 9.25, 6.395, 11.044], ["Si", 3.904, 6.058, 11.134], ["Si", 6.696, 5.961, 11.157], ["Co", 10.617, 2.151, 11.404], ["Co", 10.505, 4.779, 11.899], ["Si", 4.169, 3.669, 12.087], ["Co", 6.599, 3.635, 12.187], ["Si", 1.678, 3.518, 12.197], ["Si", 8.827, 3.332, 12.364], ["Si", 6.882, 1.377, 12.381], ["Co", 7.86, 7.702, 12.412], ["Co", 2.662, 7.472, 12.438], ["Ru", 2.121, 1.5, 13.333], ["Si", 10.369, 1.462, 13.433], ["Co", 5.006, 1.88, 13.476], ["Si", 1.266, 5.66, 13.507], ["Si", 9.239, 5.755, 13.515], ["Si", 6.634, 5.744, 13.518], ["Si", 3.889, 5.83, 13.546], ["Co", 2.758, 3.986, 14.2], ["Si", 3.971, 8.365, 14.235], ["Si", 6.512, 8.359, 14.317], ["Co", 7.901, 4.103, 14.355], ["Si", 1.349, 7.979, 14.368], ["Si", 9.132, 8.126, 14.367], ["Co", 5.26, 6.626, 15.091], ["Si", 6.527, 2.44, 15.156], ["Co", 10.571, 6.53, 15.174], ["Si", 9.148, 2.46, 15.262], ["Si", 1.311, 2.502, 15.31], ["Si", 3.935, 2.414, 15.338], ["Co", 2.58, 0.7, 15.941], ["Co", 7.866, 0.708, 15.995], ["Si", 1.312, 4.897, 16.003], ["Si", 3.939, 4.938, 16.018], ["Si", 9.204, 4.904, 16.048], ["Si", 6.573, 4.94, 16.047], ["Si", 3.926, 7.447, 16.822], ["Co", 10.575, 3.235, 16.865], ["Si", 9.231, 7.437, 16.862], ["Si", 6.549, 7.435, 16.865], ["Si", 1.248, 7.437, 16.881], ["Co", 5.261, 3.266, 16.914], ["Co", 2.594, 5.76, 17.677], ["Si", 1.265, 1.528, 17.704], ["Si", 9.212, 1.55, 17.705], ["Si", 6.575, 1.56, 17.701], ["Si", 3.901, 1.543, 17.709], ["Co", 7.895, 5.773, 17.713], ["Si", 9.225, 4.076, 18.549], ["Co", 10.553, 8.283, 18.541], ["Si", 1.26, 4.084, 18.554], ["Co", 5.226, 8.282, 18.534], ["Si", 3.906, 4.083, 18.562], ["Si", 6.587, 4.092, 18.58], ["Si", 3.907, 6.597, 19.384], ["Si", 9.231, 6.599, 19.395], ["Si", 6.56, 6.605, 19.393], ["Si", 1.256, 6.589, 19.377], ["Co", 2.579, 2.384, 19.378], ["Co", 7.901, 2.391, 19.394], ["Si", 1.25, 0.709, 20.235], ["Si", 6.565, 0.707, 20.225], ["Si", 3.91, 0.707, 20.237], ["Si", 9.223, 0.707, 20.234], ["Co", 10.557, 4.911, 20.225], ["Co", 5.233, 4.919, 20.236], ["Si", 9.228, 3.232, 21.075], ["Si", 3.906, 3.23, 21.071], ["Si", 1.255, 3.229, 21.07], ["Si", 6.566, 3.232, 21.074], ["Co", 7.895, 7.433, 21.071], ["Co", 2.576, 7.434, 21.062], ["Si", 6.567, 5.754, 21.911], ["Si", 1.251, 5.753, 21.907], ["Si", 9.227, 5.753, 21.91], ["Si", 3.905, 5.756, 21.91], ["Co", 5.238, 1.551, 21.912], ["Co", 10.554, 1.551, 21.913]], "upper_crystal": {"fills_the_heights_above_A": 22.331, "vectors_A": [[5.3155, 0.0, 0.0], [0.0, 8.4046, 0.0], [-2.6578, 2.5214, 0.8405]], "atoms_A": [["Co", 10.553, 1.551, 13.507], ["Si", 9.225, 2.391, 15.188], ["Si", 6.567, 4.072, 18.549]]}}, "notes_on_the_results": {"doubts": ["Few or none of the search's random starts led straight to this form, so a lower one may well exist."]}, "run_times": ["r²SCAN relaxation between two leads, in our DFT code (231 atoms): 19 s on one H200.", "r²SCAN relaxation of a bicrystal and its third vector, in our DFT code (174 atoms): 15 s on one H100.", "r²SCAN relaxation of a bicrystal and its third vector, in our DFT code (174 atoms): 60 s on 32 vCPUs (AMD EPYC).", "r²SCAN relaxation between two leads, in our DFT code (237 atoms): 27 s on one H100.", "r²SCAN transmission in our DFT code, 2 runs (351 to 357 atoms): 375 to 470 s each on one H100.", "PBEsol transmission in our DFT code, 2 runs (351 to 357 atoms): 323 to 324 s each on one H100.", "LAK transmission in our DFT code, 2 runs (351 to 357 atoms): 471 to 481 s each on one H100."]}